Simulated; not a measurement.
{"formula": "BiInTeO6", "space_group": "P-31c", "property": "band gap", "method": {"name": "HSE06, without phonons or spin–orbit coupling, but for the values that name the coupling", "program": "dft", "known_error": "In our tests on 56 compounds of Tl, Pb or Bi, HSE06 without spin–orbit coupling missed the measured gap by 0.5 eV on average, and was usually too wide."}, "notes": ["HSE06's band edges were sought on its k-mesh, at points where the ground state's bands lie at or near their edges, and where its own levels pointed to a narrower gap. So a place that symmetry doesn't fix is usually taken from those bands, and is only rough.", "The change that spin–orbit coupling makes to the gap is from HSE06 made self-consistent with it.", "In our tests on 16 gaps under 4 eV, HSE06 with the coupling was 0.2 eV narrower than measured on average, and it can be 1 eV narrower in an ionic crystal.", "Coordinates of k are in the reciprocal axes of the conventional cell."], "values": {"band_gap_eV": 3.34, "gap_type": "indirect", "valence_top_at": "near k = (0.33, 0.33, 0.33)", "conduction_bottom_at": "Γ", "least_direct_gap_eV": 3.68, "least_direct_gap_at": "Γ", "band_gap_with_spin_orbit_eV": 2.92, "least_direct_gap_with_spin_orbit_eV": 3.24}, "structure": {"cell": {"a": 5.42, "c": 9.764}, "sites": [["Bi", "2b", 0, 0, 0], ["In", "2c", "1/3", "2/3", 0.25], ["Te", "2d", "2/3", "1/3", 0.25], ["O", "12i", 0.0312, 0.378, 0.6386]], "relaxed_in": "r²SCAN", "starting_structure": "a calculated one from the Alexandria database"}, "ground_state": {"method": "r²SCAN", "program": "dft", "energy_above_hull_meV_per_atom": 22, "band_gap_eV": 2.63, "band_gap_with_spin_orbit_eV": 2.27, "magnetic_order": "none"}, "run_times": {"this_property": ["HSE06 single point with band energies, 2 runs (18 atoms): 18 s (18 k-points, bands at 2 k-points) and 32 s (48 k-points, bands at 4 k-points) on 16 vCPUs (AMD EPYC).", "HSE06+SOC single point with band energies (18 atoms, 18 k-points, bands at 2 k-points): 2.2 min on 16 vCPUs (AMD EPYC).", "Together these used 48 vCPU-minutes."]}}